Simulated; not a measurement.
{"material": "amorphous As₄₈In₁₇Se₃₅", "nominal_atomic_percent": {"As": 48.0, "In": 17.0, "Se": 35.0}, "how_its_cells_were_made": "A learned potential (a NEP) cooled 6 melts of about 100 atoms (starting temperature 1200 K) at 0.7 K/ps, under 0.3 GPa, and another, PET-MAD, annealed them. VASP, in r²SCAN+rVV10 without spin, then relaxed each glass's atoms and volume at 0 K. The melts were cooled under a load, which was chosen to bring six trial glasses near their measured densities. So fast a quench leaves more disorder than a real glass has, and the composition may really crystallise or unmix.", "cell": "Number 2 of 6. One cell's values scatter about the glass's.", "atoms_in_the_cell": {"As": 49, "In": 17, "Se": 36}, "structure": {"method": "A learned potential's quench, last relaxed in r²SCAN+rVV10 by our DFT code.", "cubic_cell_side_angstrom": 14.044, "positions_angstrom": {"As": [[4.95, 2.85, 6.88], [2.79, 2.38, 10.85], [1.2, 6.92, 3.08], [0.97, 3.57, 1.39], [13.17, 13.35, 0.23], [1.48, 1.63, 12.8], [12.34, 0.11, 10.66], [10.75, 1.22, 12.35], [3.53, 1.79, 0.2], [1.96, 4.55, 9.75], [10.18, 9.84, 8.66], [7.4, 4.86, 8.63], [8.07, 9.44, 9.93], [8.77, 3.3, 13.87], [2.04, 0.29, 9.76], [9.91, 3.12, 10.94], [1.5, 13.04, 5.34], [4.4, 4.91, 5.56], [13.01, 12.46, 7.67], [7.41, 3.35, 6.62], [0.28, 0.41, 7.01], [12.38, 1.25, 5.67], [9.31, 7.45, 9.1], [8.0, 1.75, 10.04], [13.64, 12.48, 12.02], [11.57, 2.63, 9.16], [2.73, 8.11, 4.76], [8.76, 13.97, 11.55], [11.75, 8.66, 6.05], [11.09, 1.37, 2.31], [9.42, 5.69, 0.18], [13.84, 11.27, 5.55], [10.05, 0.92, 8.19], [12.01, 12.12, 4.13], [6.53, 4.04, 13.19], [8.0, 12.9, 5.39], [6.68, 6.87, 7.3], [4.33, 13.85, 8.88], [4.26, 6.34, 7.65], [0.9, 3.21, 3.82], [4.98, 4.3, 8.93], [6.82, 5.39, 5.26], [12.98, 0.23, 3.48], [10.31, 13.07, 9.76], [7.35, 6.33, 12.87], [11.04, 13.43, 6.52], [1.95, 13.37, 12.02], [9.73, 13.35, 2.14], [2.54, 4.86, 2.86]], "In": [[5.51, 13.52, 2.24], [4.81, 4.49, 1.18], [13.28, 4.84, 6.82], [11.81, 10.39, 2.1], [6.67, 11.07, 8.14], [5.55, 10.45, 4.56], [3.67, 10.11, 10.28], [4.16, 7.57, 12.7], [9.79, 7.69, 3.4], [12.92, 7.34, 9.91], [8.01, 2.72, 2.3], [2.94, 12.09, 7.35], [10.71, 9.1, 12.35], [0.59, 9.9, 13.33], [0.67, 5.85, 12.84], [5.65, 2.38, 11.23], [3.87, 9.58, 1.73]], "Se": [[5.1, 0.48, 13.03], [3.01, 0.16, 1.86], [12.45, 8.19, 3.79], [1.5, 3.72, 7.54], [13.12, 4.64, 4.24], [12.41, 8.59, 0.14], [2.56, 10.36, 3.91], [1.5, 10.92, 9.25], [5.36, 12.2, 10.34], [7.49, 13.48, 7.67], [9.24, 9.73, 2.02], [3.19, 5.12, 12.84], [13.71, 4.68, 10.64], [0.93, 8.05, 11.41], [5.58, 13.27, 4.86], [9.66, 2.0, 4.15], [4.56, 9.98, 7.06], [4.91, 7.8, 3.81], [1.96, 7.9, 1.05], [13.59, 7.48, 7.34], [9.91, 7.13, 5.95], [13.26, 5.09, 0.78], [10.55, 6.73, 11.06], [3.35, 10.13, 13.05], [10.89, 4.39, 7.67], [8.32, 9.98, 12.22], [8.54, 5.64, 2.4], [0.4, 11.61, 1.3], [8.06, 10.47, 5.71], [11.99, 10.0, 10.19], [5.94, 7.17, 0.61], [5.61, 2.91, 3.15], [10.9, 12.38, 0.17], [7.77, 0.17, 0.98], [6.06, 10.91, 1.91], [5.09, 7.95, 10.34]]}}, "density": {"method": "The volume that VASP's r²SCAN+rVV10 gave after the learned potential's quench.", "known_error": "It was about 4% under the measured density in 32 chalcogenide glasses and films.", "g_per_cm3": 5.08}, "thermal_conductivity": {"method": "Calculated by the harmonic theory of Allen and Feldman, in r²SCAN+rVV10 without spin, by our plane-wave PAW DFT code. That relaxed the cell's atoms again at its volume, to 0.003 eV/Å, and found its force constants by perturbation theory, at 300 eV and Γ. They were interpolated to 4×4×4 wavevectors, with the long-ranged forces of the Born charges. A mode's diffusivity sums its couplings to the others by the heat flux, and we gave that sum's delta function a Gaussian's standard deviation of 0.42 meV, which is four spacings of the lower half of the modes. The modes have Bose–Einstein statistics, and the structure is frozen at every temperature. Anharmonicity, the long free paths of sound waves, any electrons' heat and a film's interfaces are left out.", "known_error": "It usually reads low, and it failed its check on changes. For about 35 chalcogenide glasses and films at room temperature, it gave a median of about 0.75 of the measured value, and 0.6 to 1.15 for eight in ten. Most bulk selenides read about 0.7, as did Ge₂Sb₂Te₅, the best-measured film, while one laboratory's films and two Te-rich glasses mostly read high. It followed the changes among bulk Ge–Ga–Se glasses, but among like tellurides it did worse than assuming none. Other temperatures are unchecked, and many such glasses soften or crystallise below 600 K.", "at_300_k_w_per_m_k": 0.17, "along_x_y_and_z_at_300_k_w_per_m_k": [0.165, 0.147, 0.197], "by_temperature_w_per_m_k": {"100 K": 0.153, "150 K": 0.162, "200 K": 0.167, "250 K": 0.169, "300 K": 0.17, "400 K": 0.171, "500 K": 0.171, "600 K": 0.172}}, "dielectric_response": {"method": "Perturbation theory in r²SCAN+rVV10 by our DFT code, on one shifted k-point, with the ions' part from the harmonic modes at Γ. One soft mode can dominate that part in a cell.", "known_error": "These weren't checked against measurements, and defect levels in a quenched cell's gap can inflate them. In 99 chalcogenide cells the electronic constant was a median 6% above that of a method in VASP, and the static one 9%. In this cell, the program warned that the k-points may be too few for this response.", "electronic_dielectric_constant": 11.9, "static_dielectric_constant": 19.4, "mean_born_charges_e": {"As": 0.28, "In": 3.27, "Se": -1.92}}, "run_times": ["r²SCAN+rVV10 relaxation, perturbation theory with a field and Allen–Feldman sums in our DFT code (102 atoms): 1,144 s on 16 vCPUs (AMD EPYC)."]}